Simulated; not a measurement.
{"formula": "Tl2HgPaBr6", "space_group": "P1", "property": "Bader charges", "method": {"name": "r²SCAN+rVV10, with Bader's analysis of the density", "program": "our DFT code", "known_error": "In our tests on over 100 crystals, our DFT code's and VASP's mean charges of an element differed by 0.01 e in the median, and by about 0.3 e at most, in perchlorates, where our DFT code's match a calculation with all the electrons."}, "notes": ["Sites are numbered by element in the order of the structure's list, and are given only where an element's atoms differ by 0.05 e or more.", "A Bader charge is not an oxidation state: in a salt it's usually smaller, and in an alloy it also counts how the atoms share the space.", "Our own script averages the atoms' charges, and gives any maximum of the density on a bond between two like atoms of a non-metal or metalloid to those atoms.", "The values leave out spin–orbit coupling.", "The remaining notes are on the crystal's structure and ground state.", "Few compounds of Pa have been made, so a missing competing phase is likelier than usual.", "A partly filled 5f shell has several states in r²SCAN, and a calculation can end in one that is up to 0.1 eV per atom above the lowest, with another gap and another ranking of the magnetic orders.", "r²SCAN puts the filled 5f levels of protactinium too high and the empty ones too low, so the real gap may be much wider than r²SCAN's, as it was by 1.5 to 2 eV in our tests of three dioxides.", "With spin–orbit coupling a gap in r²SCAN+rVV10 is usually too narrow, so it needn't be nearer the real one than the gap without.", "r²SCAN+rVV10 can choose the wrong magnetic order, or give one to a crystal that really has none."], "caution": "The crystal's structure or ground state is in some doubt; see the notes after the results.", "values": {"mean_charges_e": {"Tl": 0.68, "Hg": 0.04, "Pa": 2.31, "Br": -0.62}, "charges_of_unlike_sites_e": {"Br1": -0.61, "Br2": -0.59, "Br3": -0.63, "Br4": -0.59, "Br5": -0.65, "Br6": -0.62}, "mean_basin_volumes_Å3": {"Tl": 31.3, "Hg": 41.7, "Pa": 20.8, "Br": 38.2}}, "structure": {"cell": {"a": 6.675, "b": 9.403, "c": 7.57, "alpha": 68.76, "beta": 63.51, "gamma": 59.39}, "sites": [["Tl", "1a", 0, 0, 0], ["Tl", "1a", 0.6208, 0.2956, 0.6854], ["Hg", "1a", 0.4147, 0.2534, 0.1929], ["Pa", "1a", 1.0069, 0.7175, 0.6017], ["Br", "1a", 0.2805, 0.654, 0.8388], ["Br", "1a", 0.4494, 0.556, 0.3171], ["Br", "1a", 0.5893, -0.0818, 0.8754], ["Br", "1a", 0.7566, 0.7716, 0.3604], ["Br", "1a", 1.0066, 0.3971, 0.7929], ["Br", "1a", 1.0586, 0.0213, 0.3889]], "relaxed_in": "r²SCAN+rVV10", "starting_structure": "a calculated one from the Alexandria database"}, "ground_state": {"method": "r²SCAN+rVV10", "program": "our DFT code", "energy_above_hull_meV_per_atom": 80, "magnetic_order": "ferromagnetic", "kind_of_order_is_decided_in_this_method": false}, "notes_on_the_results": {"notes": ["The remaining notes are on the crystal's structure and ground state.", "The crystal's relaxation moved far from the starting structure.", "The ground state's moments on protactinium are the spins alone, without the orbital moments that spin–orbit coupling brings. The real moments on protactinium, and their order, may be quite different, or they may vanish.", "The magnetic order is undecided, since the lowest states are too close to rank with confidence.", "The gap depends on the order: in r²SCAN+rVV10 and on the same k-points, another state, with opposed spins and no net moment, has a gap that is 0.05 eV wider."]}, "run_times": {"this_property": ["Our DFT code, r²SCAN+rVV10 single point with Bader charges (10 atoms, 120 k-points, spin-polarised): 2.5 min on 16 vCPUs (Intel Xeon)."]}}